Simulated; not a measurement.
{"formula": "Au6In2Sn", "space_group": "C2/m", "property": "Bader charges", "method": {"name": "r²SCAN, with Bader's analysis of the density", "program": "our DFT code", "known_error": "In our tests on over 100 crystals, our DFT code's and VASP's mean charges of an element differed by 0.01 e in the median, and by about 0.3 e at most, in perchlorates, where our DFT code's match a calculation with all the electrons."}, "notes": ["A Bader charge is not an oxidation state: in a salt it's usually smaller, and in an alloy it also counts how the atoms share the space.", "Our own script averages the atoms' charges, and gives any maximum of the density on a bond between two like atoms of a non-metal or metalloid to those atoms.", "Electrons between the atoms, as in an electride, count as an atom's unless the density has a maximum there.", "The values leave out spin–orbit coupling."], "values": {"mean_charges_e": {"Au": -0.43, "In": 0.86, "Sn": 0.83}, "mean_basin_volumes_Å3": {"Au": 21.4, "In": 16.9, "Sn": 18.1}}, "structure": {"cell": {"a": 4.897, "b": 17.069, "c": 4.901, "beta": 118.35}, "sites": [["Au", "4i", 0.3345, 0, 0.1661], ["Au", "8j", 0.1663, 0.1648, 0.332], ["In", "4g", 0, 0.3291, 0], ["Sn", "2c", 0, 0, 0.5]], "relaxed_in": "r²SCAN", "starting_structure": "a calculated one from the Alexandria database"}, "ground_state": {"method": "r²SCAN", "program": "our DFT code", "energy_above_hull_meV_per_atom": 39, "magnetic_order": "none"}, "run_times": {"this_property": ["Our DFT code, r²SCAN single point with Bader charges (9 atoms, 480 k-points): 17 s on 16 vCPUs (AMD EPYC)."]}}